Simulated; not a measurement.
{"formula": "Rb4Ge(P2Se6)2", "space_group": "Pca2_1", "property": "relaxed structure and ground state", "method": {"name": "LDA", "program": "dft", "in_general": "The crystal is relaxed with density functional theory in a plane-wave PAW code, using LDA, the local density approximation, with spin. DFT starts from a learned potential's guess (PET-MAD or PET-OMat) where that lies near the starting structure, and from the starting structure too where the guess goes far. A few collinear magnetic orders are tried wherever a moment survives, and the relaxation keeps the starting symmetry unless such an order lowers it. All this is at 0 K, for perfectly ordered crystals, without zero-point energy, spin–orbit coupling, a Hubbard U or long-range dispersion forces.", "caveats": ["Its PAW files were made for PBE, and in tests two programs' LDA formation energies typically differed by 0.01 eV per atom, and by 0.02 in oxides."]}, "structure": {"cell": {"a": 13.877, "b": 7.002, "c": 23.695}, "sites": [["Rb", "4a", 0.026, 0.2064, 0], ["Rb", "4a", 0.1179, 0.3239, 0.4015], ["Rb", "4a", 0.157, 0.699, 0.1313], ["Rb", "4a", 0.1893, 0.6727, 0.7755], ["Ge", "4a", 0.0877, 0.139, 0.6936], ["P", "4a", 0.0418, 0.7643, 0.3085], ["P", "4a", 0.1063, 0.1798, 0.8445], ["P", "4a", 0.1109, 0.3674, 0.5633], ["P", "4a", 0.216, 0.1256, 0.575], ["Se", "4a", 0.0153, 0.7266, 0.0189], ["Se", "4a", 0.0516, 0.9883, 0.2384], ["Se", "4a", 0.0504, 0.4856, 0.2698], ["Se", "4a", 0.0697, 0.4513, 0.6541], ["Se", "4a", 0.102, 0.9094, 0.8859], ["Se", "4a", 0.1193, 0.9069, 0.6227], ["Se", "4a", 0.142, 0.4282, 0.8929], ["Se", "4a", 0.1445, 0.8285, 0.3725], ["Se", "4a", 0.1712, 0.212, 0.1318], ["Se", "4a", 0.1904, 0.6026, 0.5266], ["Se", "4a", 0.2063, 0.1745, 0.7655], ["Se", "4a", 0.2542, 0.0171, 0.4938]], "relaxed_in": "LDA", "starting_structure": "a measured one from the Crystallography Open Database", "before_relaxation": {"space_group": "Pca2_1", "cell": {"a": 14.188, "b": 7.357, "c": 24.291}, "sites": [["Rb", "4a", 0.0294, 0.2111, 0], ["Rb", "4a", 0.1237, 0.3074, 0.3995], ["Rb", "4a", 0.1662, 0.6952, 0.1264], ["Rb", "4a", 0.1766, 0.6883, 0.7736], ["Ge", "4a", 0.08, 0.1574, 0.6939], ["P", "4a", 0.0488, 0.7488, 0.3057], ["P", "4a", 0.096, 0.1982, 0.841], ["P", "4a", 0.108, 0.3542, 0.5614], ["P", "4a", 0.2109, 0.1284, 0.5774], ["Se", "4a", 0.0144, 0.7388, 0.0187], ["Se", "4a", 0.0558, 0.9624, 0.2372], ["Se", "4a", 0.0603, 0.4869, 0.2678], ["Se", "4a", 0.0669, 0.4436, 0.649], ["Se", "4a", 0.0948, 0.941, 0.881], ["Se", "4a", 0.1139, 0.9334, 0.6271], ["Se", "4a", 0.1322, 0.4314, 0.8887], ["Se", "4a", 0.1488, 0.8162, 0.3677], ["Se", "4a", 0.1784, 0.2152, 0.1311], ["Se", "4a", 0.1843, 0.5721, 0.5247], ["Se", "4a", 0.1934, 0.1947, 0.7644], ["Se", "4a", 0.2451, 0.0124, 0.5003]]}}, "values": {"volume_Å3_per_atom": 27.41, "density_g_per_cm3": 4.29, "formation_energy_eV_per_atom": -0.532, "band_gap_eV": 1.22, "least_direct_gap_eV": 1.24, "magnetic_order": "none"}, "measured": ["The calculation began from the structure of COD 4119042 (Morris et al., Journal of the American Chemical Society, 2012, doi:10.1021/ja309386e)."], "notes_on_the_results": {"notes": ["Relaxed Rb₄Ge(P₂Se₆)₂: space group Pca2_1, 84 atoms in the primitive cell, 27.41 Å³ per atom, 4.29 g/cm³", "Neighbours: Rb1 has 9 Se at 3.33 to 3.84 Å [1 more Se at 4.19 Å]. Rb2 has 10 Se at 3.36 to 4.18 Å [1 more Se at 4.62 Å]. Rb3 has 8 Se at 3.32 to 3.90 Å and 1 Ge at 3.87 Å [2 more Se at 4.13 to 4.20 Å]. Rb4 has 11 Se at 3.33 to 4.31 Å, 1 Rb at 4.03 Å and 1 Ge at 4.05 Å [1 more Se at 5.07 Å]. Ge has 4 Se (3 at 2.38 and 1 at 2.39 Å) [GeSe₄ tetrahedron, angles 102 to 117°]. P1, P2, P3 and P4 have 3 Se at 2.13 to 2.33 Å and 1 P at 2.25 to 2.26 Å. Se1 and Se8 have 1 P at 2.13 to 2.15 Å and 4 Rb at 3.32 to 3.84 Å. Se2 has 1 P at 2.29 Å, 1 Ge at 2.38 Å (P–Se–Ge 91°) and 3 Rb (1 at 3.56, 1 at 4.19 and 1 at 4.31 Å). Se3 has 1 P at 2.16 Å and 4 Rb at 3.45 to 3.90 Å. Se4 has 1 P at 2.30 Å, 1 Ge at 2.39 Å (P–Se–Ge 96°) and 2 Rb at 3.36 and 3.66 Å. Se5, Se9 and Se10 have 1 P at 2.13 to 2.16 Å and 3 Rb at 3.33 to 3.72 Å. Se6 and Se11 have 1 P at 2.33 Å, 1 Ge at 2.38 Å (P–Se–Ge 90 to 99°) and 3 Rb (2 at 3.43 to 3.63 and 1 at 4.09 to 4.18 Å). Se7 has 1 P at 2.14 Å and 4 Rb (3 at 3.33 to 3.42 and 1 at 4.01 Å). Se12 has 1 P at 2.14 Å and 2 Rb at 3.33 and 3.60 Å. The shortest Rb–P distance is 3.72 Å.", "DFT ends in this structure both from the starting structure and from a learned potential's guess.", "Formation energy: −0.532 eV per atom, from bcc Rb (space group Im-3m), Ge (space group Fd-3m), black P (space group Cmce; measured enthalpies usually start from red P or else from white P, which lies higher) and trigonal Se (space group P3_121).", "Magnetism: no moments survive from a start with parallel spins.", "Band gap (LDA): 1.22 eV, indirect, from the zone-boundary point k = (0.5, 0, 0) to a point near k = (0, 0.2, 0). At their nearest, the two edges' k-points lie 0.29 Å⁻¹ apart. The least direct gap is 1.24 eV, at a point near k = (0, 0.2, 0). Here k is in the reciprocal axes of the conventional cell."]}, "run_times": {"this_calculation": ["The learned potential PET-MAD, first guess at the structure, which DFT may not use (84 atoms): 20 s on 4 vCPUs (AMD EPYC).", "LDA single point, 3 runs (84 atoms): from 2.7 min (6 k-points, spin-polarised) to 3.0 min (16 k-points) on 16 vCPUs (Intel Xeon), summing to 8.6 min.", "LDA relaxation, 2 runs (84 atoms): 97 s (4 k-points, 8 steps) and 2.7 min (6 k-points, 9 steps) on 16 vCPUs (Intel Xeon).", "LDA single point with band energies, 3 runs (84 atoms, 6 k-points): from 1.8 min (bands at 9 k-points) to 7.9 min (bands at 31 k-points) on 16 vCPUs, summing to 13 min.", "Together these used 7.0 vCPU-hours."]}}